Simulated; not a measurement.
{"formula": "La6Pt5", "space_group": "C2/m", "property": "orbital make-up of the electronic states", "method": {"name": "r²SCAN, with Löwdin's projections of the states", "program": "our DFT code", "known_error": "In our tests on 61 crystals, our DFT code and VASP agreed within 0.05 eV on a centre and 1 point on a share nine times in ten, but another choice of orbitals often changes a share by 10 to 60% of itself, and typically moves a centre by 0.1 eV, or by 0.3 for an early metal's d and 0.7 for a metal's p."}, "notes": ["Our DFT code projects the states on free atoms' orbitals, made orthogonal by Löwdin's method, and our own script averages over energy, so counts and shares are approximate.", "A shell's centre is the mean energy of the middle 80% of its filled states, over all its element's atoms, and its marks are the means around their 10% and 90% points. Its count includes its share of the bonds, so a formally empty shell has one too.", "Energies are from the Fermi level, and states are counted down to −12 eV, or −17 for La 5d. A shell may have gaps between its marks, so its centre is a mean and needn't be a level. Weight in a distant band can pull a mark far out, and the centre too.", "Densities of states are of both spins, and are converged to about 5%, except beside narrow peaks and in dips. Those at the Fermi level are averaged over about 0.1 eV, so beside a steep edge they take in its tail.", "The rest of the states lies in shells that aren't named, such as most elements' outer s, or in no orbital, as between the atoms. Most metals' empty p shells aren't projected on, so their neighbours' counts and shares take in part of that weight.", "The d shell of La is wide enough to take in part of the neighbours' states, so its weight in the filled states and at the Fermi level can be too high.", "The f shell of La is empty in the free atom, so its count is mixed in from other states, and its weight in the filled states and at the Fermi level depends much on the projection.", "These states are calculated without spin–orbit coupling, which would split Pt 5d."], "values": {"filled_shells": {"La 5d": {"electrons_per_atom": 2.0, "centre_eV": -2.71, "lower_mark_eV": -4.4, "upper_mark_eV": -0.3}, "La 4f": {"electrons_per_atom": 0.2, "centre_eV": -2.67, "lower_mark_eV": -3.9, "upper_mark_eV": -0.2}, "Pt 5d": {"electrons_per_atom": 8.9, "centre_eV": -3.64, "lower_mark_eV": -4.3, "upper_mark_eV": -3.2}}, "states_at_the_fermi_level_per_eV_per_atom": 0.76, "mean_states_per_eV_per_atom_in_ranges_from_the_fermi_level": {"−1.5 to 0 eV": 0.45, "−0.3 to 0 eV": 0.61, "0 to 0.3 eV": 0.61, "0 to 1.5 eV": 1.32}, "shares_at_the_fermi_level_percent": {"La 5d": 61, "La 4f": 8, "Pt 5d": 4, "the rest": 28}, "states_at_the_fermi_level_per_eV_per_atom_of_its_element": {"La 5d": 0.85, "La 4f": 0.11, "Pt 5d": 0.062}}, "structure": {"cell": {"a": 7.364, "b": 12.751, "c": 7.333, "beta": 109.39}, "sites": [["La", "4i", 0.2398, 0, 0.7538], ["La", "8j", 0.2403, 0.1727, 0.2418], ["Pt", "2a", 0, 0, 0], ["Pt", "4g", 0, 0.3379, 0], ["Pt", "4h", 0, 0.1677, 0.5]], "relaxed_in": "r²SCAN", "starting_structure": "a calculated one from the Alexandria database"}, "ground_state": {"method": "r²SCAN", "program": "our DFT code", "energy_above_hull_meV_per_atom": 18, "magnetic_order": "none"}, "notes_on_the_results": {"notes": ["Within 1.5 eV of the Fermi level the density of states, per eV and atom and averaged over about 0.1 eV, is highest (1.97) at +1.25 eV. Within 1.5 eV of the Fermi level it is lowest (0.22) at the lower end of that range."]}, "run_times": {"this_property": ["Our DFT code, r²SCAN single point with density of states (11 atoms, 180 k-points, 1,210-point k-mesh for the density of states): 78 s on 16 vCPUs (AMD EPYC)."]}}